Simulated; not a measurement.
{"formula": "Nb2NiSe6", "space_group": "C2/m", "property": "Bader charges", "method": {"name": "r²SCAN+rVV10, with Bader's analysis of the density", "program": "our DFT code", "known_error": "In our tests on over 100 crystals, our DFT code's and VASP's mean charges of an element differed by 0.01 e in the median, and by about 0.3 e at most, in perchlorates, where our DFT code's match a calculation with all the electrons."}, "notes": ["Sites are numbered by element in the order of the structure's list, and are given only where an element's atoms differ by 0.05 e or more.", "A Bader charge is not an oxidation state: in a salt it's usually smaller, and in an alloy it also counts how the atoms share the space.", "Our own script averages the atoms' charges, and gives any maximum of the density on a bond between two like atoms of a non-metal or metalloid to those atoms.", "Electrons between the atoms, as in an electride, count as an atom's unless the density has a maximum there."], "values": {"mean_charges_e": {"Ni": 0.34, "Nb": 1.67, "Se": -0.61}, "charges_of_unlike_sites_e": {"Se1": -0.58, "Se2": -0.59, "Se3": -0.67}, "mean_basin_volumes_Å3": {"Ni": 13.3, "Nb": 13.0, "Se": 26.1}}, "structure": {"cell": {"a": 12.612, "b": 3.396, "c": 10.391, "beta": 118.29}, "sites": [["Ni", "2a", 0, 0, 0], ["Nb", "4i", 0.3225, 0, 0.7145], ["Se", "4i", 0.0021, 0, 0.2246], ["Se", "4i", 0.208, 0, 0.1171], ["Se", "4i", 0.3415, 0, 0.4625]], "relaxed_in": "r²SCAN+rVV10", "starting_structure": "a calculated one from the Open Quantum Materials Database"}, "ground_state": {"method": "r²SCAN+rVV10", "program": "our DFT code", "energy_above_hull_meV_per_atom": 14, "magnetic_order": "none"}, "run_times": {"this_property": ["Our DFT code, r²SCAN+rVV10 single point with Bader charges (9 atoms, 480 k-points): 22 s on 16 vCPUs (AMD EPYC)."]}}